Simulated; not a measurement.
{"formula": "Ta2NiSi2", "space_group": "C2/m", "property": "plasma frequency and Fermi velocity", "method": {"name": "r²SCAN", "program": "The DFT code and BoltzTraP2 26.3.1", "known_error": "In our tests on 28 metals, its plasma frequencies missed the measured ones by 13% in the median and were mostly too high, most of all in the magnets Fe and FeSn, at 1.7 and 2.6 times the measured."}, "notes": ["BoltzTraP2 interpolated the bands from 9606 irreducible k-points. The sums over the Fermi surface are at 300 K, without spin–orbit coupling. The plasma frequency is Drude's, unscreened. All electrons are taken to have one mean free path λ, which isn't calculated. Correlations that make electrons heavier are left out."], "caution": "The crystal's structure or ground state is in some doubt; see the notes after the results.", "structure": {"cell": {"a": 9.475, "b": 3.684, "c": 9.066, "beta": 117.96}, "sites": [["Ta", "4i", 0.015, 0, 0.1779], ["Ta", "4i", 0.1937, 0, 0.6031], ["Ni", "4i", 0.2909, 0, 0.1537], ["Si", "4i", 0.3534, 0, 0.9372], ["Si", "4i", 0.4761, 0, 0.615]], "relaxed_in": "r²SCAN", "starting_structure": "a calculated one from the Open Quantum Materials Database"}, "values": {"plasma_frequency_eV": 2.23, "rms_fermi_velocity_1e5_m_per_s": 4.62, "resistivity_times_mean_free_path_1e-16_ohm_m2": 47.0, "lowest_plasma_frequency_eV": 2.09, "highest_plasma_frequency_eV": 2.41, "resistivity_times_mean_free_path_along_best_axis_1e-16_ohm_m2": 42.7, "resistivity_times_mean_free_path_along_worst_axis_1e-16_ohm_m2": 53.9}, "ground_state": {"method": "r²SCAN", "program": "dft", "energy_above_hull_meV_per_atom": 34, "magnetic_order": "none"}, "notes_on_the_results": {"notes": ["The plasma frequency is 2.41 eV at 17° from c, 2.19 along b and 2.09 at 17° from the normal to the bc plane, with a root mean square of 2.23. On their own k-mesh, these sums have 0.13 states per eV and atom at the Fermi level.", "The resistivity times λ is 42.7 × 10⁻¹⁶ Ω m² at 10° from c, 45.6 along b and 53.9 at 10° from the normal to the bc plane, with a harmonic mean of 47.0.", "The remaining notes are on the crystal's structure and ground state.", "The crystal lies 34 meV per atom above another structure of this formula, one from our own calculations in space group C2/c."]}, "run_times": {"this_property": ["r²SCAN single point with band energies, 17 runs (10 atoms, 384 k-points): from 14 s (bands at 148 k-points) to 45 s (bands at 1,372 k-points) on 16 vCPUs (AMD EPYC), summing to 6.7 min.", "BoltzTraP2, band interpolation and Boltzmann transport, 3 runs (10 atoms): from 4 s (6 bands, 148 irreducible k-points) to 8 s (7 bands, 1,130 irreducible k-points) on 4 vCPUs (AMD EPYC), summing to 16 s.", "BoltzTraP2, band interpolation and Boltzmann transport, 2 runs (10 atoms, 7 bands): 26 s (3,350 irreducible k-points) and 4.1 min (9,606 irreducible k-points) on 32 vCPUs.", "Together these used 4.2 vCPU-hours."]}}